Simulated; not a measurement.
{"formula": "Nb12WO33", "space_group": "C2", "property": "surface energy and band edges", "of": {"face": "(0 0 1)", "terminations": ["O, with NbO at 0.83 Å and O at 1.41 Å beneath it as cut", "O, with O at 1.40 Å beneath it as cut"]}, "method": {"name": "r²SCAN on a slab", "program": "dft"}, "notes": ["The cut isn't flat, but goes round some atoms.", "The cut breaks 9.3 Nb–O (2.01 to 2.17 Å) bonds per nm², for the two new faces together.", "The slab's two sides differ, so its energy and stress are their means, and any pair of numbers is in the order of the terminations.", "The slab is bare and stoichiometric. A learned potential (PET-OMat) chose its cut.", "The values leave out spin–orbit coupling.", "The remaining notes are on the crystal's structure and ground state.", "The gap in r²SCAN is typically 20 to 30% too narrow, by our tests."], "caution": "Some of these results are doubtful; see the notes after them.", "structure": {"cell": {"a": 22.432, "b": 3.822, "c": 17.837, "beta": 123.4}, "sites": [["Nb", "4c", 0.035, 0.0085, 0.2867], ["Nb", "4c", 0.0828, -0.0323, 0.619], ["Nb", "4c", 0.1311, 0.5122, 0.2324], ["Nb", "4c", 0.1333, 0.9962, 0.9543], ["Nb", "4c", 0.2011, 0.0061, 0.5262], ["Nb", "4c", 0.248, 0.5003, 0.1375], ["W", "2a", 0, 0.2537, 0], ["O", "2b", 0, -0.0071, 0.5], ["O", "4c", 0.0241, 0.0035, 0.6735], ["O", "4c", 0.0338, 0.5079, 0.0986], ["O", "4c", 0.0496, 0.0037, 0.8442], ["O", "4c", 0.0496, 0.5077, 0.2708], ["O", "4c", 0.072, 1.0018, 0.0137], ["O", "4c", 0.0903, 0.494, 0.6313], ["O", "4c", 0.1055, 0.0087, 0.2316], ["O", "4c", 0.1223, 0.007, 0.4038], ["O", "4c", 0.1479, 0.0019, 0.5749], ["O", "4c", 0.1494, 0.5006, 0.9908], ["O", "4c", 0.1748, -0.0022, 0.7504], ["O", "4c", 0.1793, 0.5054, 0.1763], ["O", "4c", 0.1969, 0.0029, 0.9189], ["O", "4c", 0.2067, 0.5074, 0.349], ["O", "4c", 0.2218, 0.5063, 0.5195], ["O", "4c", 0.2243, 1.0013, 0.1029]], "relaxed_in": "r²SCAN", "starting_structure": "a calculated one from the Materials Project", "slab": {"atoms": 92, "thickness_A": 29.8, "surface_cell": {"a": 3.82, "b": 11.38, "gamma": 99.7}}}, "values": {"mean_surface_energy_J_per_m2": null, "ionisation_energy_eV": null, "electron_affinity_eV": null}, "ground_state": {"method": "r²SCAN", "program": "dft", "energy_above_hull_meV_per_atom": 0, "magnetic_order": "none"}, "notes_on_the_results": {"notes": ["As cut, the slab has an electric field inside, from a polar cut or from charge that passes between its sides, and it wasn't relaxed. Another termination of this face needn't have one. Such a field tilts a slab's levels, and makes its energy depend on its thickness. So its figures are unreliable, and none is given as a value."], "on_the_method": {"known_error": "None applies, since it gives no value."}}, "run_times": {"this_property": ["The learned potential PET-OMat, first guess at the structure, which DFT may not use (46 atoms): 10 s on 4 vCPUs (Intel Xeon).", "The learned potential PET-OMat, screening and relaxations of candidate slabs, 6 runs: from 20 s (at most 128 atoms) to 13 min (at most 200 atoms, 7 faces) on 16 vCPUs, summing to 48 min.", "r²SCAN relaxation in a fixed cell, 4 runs (cell with vacuum): from 99 s (92 atoms, 5 k-points, 11 steps) to 13 min (184 atoms, 6 k-points, 21 steps) on 16 vCPUs (AMD EPYC), summing to 19 min.", "r²SCAN single point, 23 runs: from 24 s (46 atoms, 28 k-points) to 7.9 min (92 atoms, 200 k-points) on 16 vCPUs (AMD EPYC), summing to 68 min.", "r²SCAN single point, 3 runs (cell with vacuum): from 7.5 min (184 atoms, 40 k-points) to 10 min (230 atoms, 20 k-points) on 32 vCPUs (AMD EPYC), summing to 27 min.", "r²SCAN single point with band energies, 4 runs: from 19 s (46 atoms, 24 k-points, bands at 1 k-point) to 10 min (184 atoms, 16 k-points, bands at 15 k-points, cell with vacuum) on 16 vCPUs (AMD EPYC), summing to 16 min.", "HSE06 single point with band energies (46 atoms, 24 k-points, bands at 2 k-points): 92 s on 32 vCPUs (AMD EPYC).", "HSE06 single point (92 atoms, 4 k-points, cell with vacuum): 96 min on 32 vCPUs (AMD EPYC).", "HSE06 single point (92 atoms, 5 k-points, cell with vacuum): 2.9 h on 16 vCPUs (AMD EPYC).", "Together these used 154 vCPU-hours.", "These runs were for 7 cuts of its faces together."]}}